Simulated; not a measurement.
{"formula": "V2GaC", "space_group": "P6_3/mmc", "property": "dilute substitutional solute", "of": {"solute": "O", "on_the_site_of": "C"}, "method": {"name": "r²SCAN supercell, relaxed in a fixed cell and corrected for its strain", "program": "dft", "known_error": "In pure non-magnetic metals, plain r²SCAN missed 22 measured heats of solution by 0.13 eV on average and up to 0.5, 32 changes of volume by 0.6 Å³ and up to 3.8, with transition metals' the worst, and 18 bindings with a vacancy by 0.07 eV and up to 0.2, and all three heats at saturation were 0.3 to 0.7 eV too high; no compound was checked."}, "notes": ["One atom of O took the place of one of C in a supercell of 96 atoms that repeats every 10.1 Å, and the atoms were relaxed in the fixed cell."], "values": {"replaces": "C", "heat_of_solution_from_its_element_eV": -3.33, "chemical_potential_of_the_replaced_atom_for_that_heat_from_its_element_eV": -1.49, "heat_of_solution_at_saturation_eV": 0.97, "change_of_volume_Å3_per_solute_atom": -0.9}, "structure": {"cell": {"a": 2.916, "c": 12.786}, "sites": [["V", "4f", "1/3", "2/3", 0.586], ["Ga", "2c", "1/3", "2/3", 0.25], ["C", "2a", 0, 0, 0]], "relaxed_in": "r²SCAN", "starting_structure": "a calculated one from the Materials Project"}, "ground_state": {"method": "r²SCAN", "program": "dft", "energy_above_hull_meV_per_atom": 0, "magnetic_order": "none"}, "notes_on_the_results": {"notes": ["Its heat of solution on C is −3.33 eV, counted from O₂ molecules, so dissolving it gives off heat. That is for the growth of the host that favours the solute most, with a chemical potential, counted from the element at 0 K, of −1.49 eV for C, in equilibrium with solid V₃Ga from our own calculations and solid VGa (structure by analogy). At saturation the heat on C is 0.97 eV, with chemical potentials, counted from the elements at 0 K, of −4.30 eV for O and −1.49 eV for C, in equilibrium with solid V₃Ga from our own calculations, solid VGa (structure by analogy) and solid V₅O₆ from our own calculations. That heat depends on how stable solid V₃Ga, solid VGa and solid V₅O₆ really are, for which only a predicted structure was used. The higher the heat at saturation, the less dissolves there. The other elements' sites weren't calculated, and may be cheaper.", "Relaxing moves the nearest atoms: 6 V by 0.02 Å outwards. The O stays on the site, and as nearest neighbours has 6 V at 2.03 Å. By the cell's stress and the host's bulk modulus, each atom of O would shrink the crystal by 0.9 Å³, or 7% of a mean atom's volume. This state has no moments, and no run started with one on the solute.", "No site between the atoms was calculated. The cell was relaxed again after the O had been pushed 0.3 Å off its place, so that no symmetry could hold it. That gained no more than 0.02 eV. A lower form may still have been missed. Zero-point motion and the entropy of vibrations are left out."]}, "run_times": {"this_property": ["Choice of a supercell: 3 s on 16 vCPUs (AMD EPYC).", "r²SCAN single point (8 atoms, 2,160 k-points): 11 s on 4 vCPUs (Intel Xeon 6975P-C).", "r²SCAN single point, 2 runs (8 atoms, 2,160 k-points): 15 to 16 s each on 4 vCPUs (AMD EPYC).", "r²SCAN single point, 2 runs (96 atoms): 80 s (3×3×3 k-mesh, spin-polarised) and 86 s (180 k-points) on 16 vCPUs (AMD EPYC).", "r²SCAN relaxation in a fixed cell, 3 runs (96 atoms, 3×3×3 k-mesh): from 38 s (4 steps) to 3.1 min (5 steps) on 16 vCPUs (AMD EPYC), summing to 4.5 min.", "Together these used 2.0 vCPU-hours.", "Its runs, timed or not, include those on the perfect crystal, but not any shared ones behind its elements' energies and its competing phases."]}}